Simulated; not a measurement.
{"formula": "BaCu2Ga2", "space_group": "I4/mmm", "property": "electric field gradients and quadrupole couplings", "method": {"name": "r²SCAN", "program": "dft", "known_error": "In our tests on 74 crystals, 83 quadrupole couplings of various elements lay typically 10% from the measured ones, and within 25% four times in five, though small ones can be far off."}, "notes": ["The gradients are for atoms at rest. Vzz is the tensor's principal value of largest size. A coupling is the size of eQVzz/h, for the isotope's tabulated quadrupole moment Q (Stone, IAEA, INDC(NDS)-0833, 2021)."], "caution": "Some of these results are doubtful; see the notes after them.", "structure": {"cell": {"a": 4.386, "c": 11.221}, "sites": [["Ba", "2a", 0, 0, 0], ["Cu", "4d", 0, 0.5, 0.25], ["Ga", "4e", 0, 0, 0.3422]], "relaxed_in": "r²SCAN", "starting_structure": "a calculated one from the Open Quantum Materials Database"}, "values": {"sites": {"Ba": {"Vzz_1e21_V_per_m2": -9.87, "asymmetry": 0.0, "isotope": "137Ba", "quadrupole_coupling_size_MHz": 56.3, "highest_NQR_line_MHz": 28.2}, "Cu": {"Vzz_1e21_V_per_m2": 2.08, "asymmetry": 0.0, "Vzz_axis": "along c", "isotope": "63Cu", "quadrupole_coupling_size_MHz": 11.1, "highest_NQR_line_MHz": 5.53}, "Ga": {"Vzz_1e21_V_per_m2": 6.02, "asymmetry": 0.0, "isotope": "69Ga", "quadrupole_coupling_size_MHz": 24.9, "highest_NQR_line_MHz": 12.4}}}, "ground_state": {"method": "r²SCAN", "program": "dft", "energy_above_hull_meV_per_atom": 76, "magnetic_order": "none"}, "notes_on_the_results": {"notes": ["By Löwdin's projections, Cu's d orbitals hold 9.70 electrons, and dxy + dx²−y² − (dxz + dyz)/2 − dz² is −0.03, with z along the axis of Vzz. These counts move charge from anions to cations, so they compare only between sites with like neighbours, and to about 0.03 electron. A positive imbalance makes Vzz more positive, but uneven p orbitals, which aren't counted, often outweigh it.", "At Ba and Ga, a coarser mesh of k-points may change the gradient by up to a quarter, or by 0.04 × 10²¹ V/m² where it is small.", "The remaining notes are on the crystal's structure and ground state.", "Another structure of this formula, one from Alexandria in space group C2/c, lies 39 meV per atom below the crystal."]}, "run_times": {"this_property": ["r²SCAN single point with electric field gradients, 2 runs (5 atoms): 24 s (1,600 k-points) and 42 s (4,000 k-points) on 4 vCPUs.", "r²SCAN single point (5 atoms, 864 k-points): 20 s on 4 vCPUs (Intel Xeon).", "Together these used 5.7 vCPU-minutes."]}}